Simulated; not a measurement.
{"formula": "CsNpNbO6", "space_group": "Imma", "property": "magnetic ground state among collinear orders", "method": {"name": "r²SCAN+U (U = 1 eV on Np)", "program": "dft", "known_error": "Our tests don't give its error for the magnetic order of a compound of Np or Pu, and it can choose the wrong order, or give one to a crystal that really has none."}, "notes": ["The moments are spins alone, and a site's is that within a sphere whose radius is about 0.4 of its atom's shortest bond.", "A label such as O3 counts that element's sites, in the structure's order.", "The values with spin–orbit coupling rest on a further run, with no atom moved and the spins started along c. All the others leave it out. A small change in an actinide's spin doesn't show that the coupling matters little.", "The moments on neptunium are the spins alone, without the orbital moment, which opposes the spin and is usually as large or larger. The real moments on neptunium, and their order, may be quite different, or they may vanish.", "With spin–orbit coupling a gap in r²SCAN+U is usually too narrow, so it needn't be nearer the real one than the gap without."], "caution": "Some of these results are doubtful; see the notes after them.", "values": {"magnetic_order": "antiferromagnetic", "kind_of_order_is_decided_in_this_method": true, "net_moment_μB_per_formula_unit": 0.0, "site_moments_μB": {"Np": [1.05, -1.05], "O3": [0.04, -0.04]}, "with_spin_orbit": {"sizes_of_spin_moments_μB": {"Np": 0.97}}, "without_it_on_the_same_k_points": {"sizes_of_spin_moments_μB": {"Np": 1.05}}, "list_of_orders": [{"order": "the ground state's order (spins opposed in all of the Np–Np pairs at 3.89 Å, none at 6.52 Å and none at 7.44 Å)", "energy_meV_per_magnetic_atom": -6.6}, {"order": "spins opposed in all of the Np–Np pairs at 3.89 Å, half at 6.52 Å and all at 7.44 Å", "energy_meV_per_magnetic_atom": -5.9}, {"order": "spins opposed in all of the Np–Np pairs at 3.89 Å, all at 6.52 Å and none at 7.44 Å", "energy_meV_per_magnetic_atom": -5.1}, {"order": "spins opposed in half of the Np–Np pairs at 3.89 Å, half at 6.52 Å and all at 7.44 Å", "energy_meV_per_magnetic_atom": -3.2}, {"order": "parallel spins", "energy_meV_per_magnetic_atom": 0}]}, "structure": {"cell": {"a": 7.436, "b": 7.787, "c": 10.713}, "sites": [["Cs", "4e", 0, 0.25, 0.6164], ["Np", "4a", 0, 0, 0], ["Nb", "4c", 0.25, 0.25, 0.25], ["O", "4e", 0, 0.25, 0.3056], ["O", "4e", 0, 0.25, 0.9262], ["O", "16j", 0.194, 0.0671, 0.1253]], "relaxed_in": "r²SCAN+U (U = 1 eV on Np)", "starting_structure": "a calculated one from the Alexandria database"}, "ground_state": {"method": "r²SCAN+U", "program": "dft", "energy_above_hull_meV_per_atom": 0}, "notes_on_the_results": {"notes": ["By their coarse meshes of k-points, the list's energies can be several meV off.", "Spins are opposed in all of the Np–Np pairs at 3.89 Å. The spins form alternating (010) layers, 3.9 Å apart.", "This is the lowest state found from nine collinear starts. The list's distances and energies, per Np, are from rougher runs with fewer k-points, on the structure relaxed from parallel spins. With the full k-points, and relaxed only where that promised a gain, this state lies 6.6 meV per Np below parallel spins. Relaxing this order promised next to no gain, so its structure is the one to which the parallel start relaxed. The list leaves out further states, from −3.1 up.", "The electrons with a U may settle in several states, and this is the lowest that a search found in this cell.", "The ground state's band edges weren't searched for again with spin–orbit coupling, so its gap with that may be too wide."]}}